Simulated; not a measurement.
{"material": "Pmmn Ag₃Sn(100) on P6₃/mmc Re(10-11)", "family": "joints between two conductors", "design": {"substrate": "Re", "film": "Ag3Sn", "fit": 1}, "method": "One abrupt interface between two stoichiometric slabs in vacuum, at 0 K, with the film strained to the substrate. Indices are on the axes of each space group's standard setting. Each crystal was relaxed beforehand in r²SCAN+rVV10 in VASP. The learned potential PET-MAD ranked its faces and endings, and with D3 chose the arrangement, and but for magnetic metals and some other magnets set the film's thinning and inner displacements and each slab's far face, which DFT holds as they are. r²SCAN+rVV10 in our DFT code (PAW, 480 eV, dipole correction) relaxed up to 6 Å on each side of the interface, and the same atoms of each slab alone, for up to three pairs of endings. The values are those of the pair with the highest work of separation less the cost of its two cuts, which is the potential's less what the bare slabs gain in DFT.", "check_against_measurements": {"summary": "The works were compared with published values for 30 pairs. The 6 pairs of solid elements, whose values rest on estimated surface energies, were 0.27 J/m² off (root mean square), but the 24 of a metal on a carbide, nitride or boride, mostly measured as liquid drops and then raised by 28% (the median by which the solid metals' calculated surface energies exceed their liquids' measured surface tensions), were 1.3 J/m² too high on average, and their differences hardly beat predicting none (1.15 against 1.26 J/m²). The work functions of 41 faces, nearly all of elements, were 0.31 eV off, and 0.11 eV too low on average. Works between other compounds, and the distance, are unchecked. About a fifth of the library was added after this comparison: most of its magnets, ordered alloys and semimetals, every crystal of over 24 atoms, and those with Pr, Nd or a noble gas.", "properties": {"work of separation": {"bar": "missed, with an error in a change of 1.18 J/m², against a bar of 0.45 and 1.44 for predicting no change", "least_change_taken_as_resolved": "1.45 J/m²"}, "contact potential": {"bar": "missed, with an error in a change of 0.41 eV, against a bar of 0.30 and 0.82 for predicting no change", "least_change_taken_as_resolved": "0.45 eV"}}}, "warnings": ["Nothing tests how far the two crystals would react in time, or whether this interface could be grown. Other faces, endings or oxygen contents can give very different values."], "substrate": {"formula": "Re", "space_group": "P6_3/mmc", "lattice_lengths_A": [2.751, 2.751, 4.448], "face": "(10-11)", "cells_in_the_ending": 1, "outer_planes_before_relaxing": "Re, Re at 0.4 Å, Re at 2.1 Å, Re at 2.5 Å", "bare_work_function_eV": 5.12}, "film": {"formula": "Ag3Sn", "space_group": "Pmmn", "lattice_lengths_A": [4.764, 6.022, 5.165], "face": "(100)", "cells_in_the_ending": 1, "outer_planes_before_relaxing": "Ag₃Sn, Ag₃Sn at 2.4 Å", "on_the_relaxed_bare_face": "each element's outermost atom lies at a depth of 0.0 Å for Sn and 0.2 Å for Ag", "note": "The lattice lengths are the unstrained crystal's, and the bare levels the strained film's.", "bare_work_function_eV": 4.51}, "fit": "3 cells of Ag₃Sn(100) on 7 of Re(10-11), with [001] along [2-1-1-3], in 97.2 Å² and 144 atoms; the film is strained by +3.0% and +1.1% in the plane and −1.9% along its normal", "values": {"work_of_separation_J_per_m2": 3.25, "shortest_distance_across_A": 2.77, "contact_potential_eV": -0.61}, "standard_errors": {}, "definitions": {"work_of_separation_J_per_m2": "The energy to part the interface into two relaxed slabs, with the film still strained.", "shortest_distance_across_A": "The shortest distance between an atom of the substrate and one of the film.", "contact_potential_eV": "The film's work function less the substrate's, on the bare faces that join."}, "search": ["the learned potential PET-MAD, with D3's dispersion, relaxed 32 placings, and has a work of separation of 3.47 J/m² for this one", "Re ends, before relaxing and in one cell of its face, in Re, Re at 0.4 Å, Re at 2.1 Å, Re at 2.5 Å", "Ag₃Sn ends, before relaxing and in one cell of its face, in Ag₃Sn, Ag₃Sn at 2.4 Å"], "other_endings": [], "bonding": "shortest distance across 2.77 Å (Sn–Re, the film's atom first); contacts within 1.17 times their covalent radii and 0.7 Å of both atoms' shortest: Sn–Re 11.3 per nm² at 2.77–3.11 Å, Ag–Re 30.9 per nm² at 2.78–3.17 Å", "structure": {"cell_A": [[1.375, 5.046, 0.0], [-17.881, 5.046, 0.0], [0.0, 0.0, 35.84]], "symbols": "Re Re Re Re Re Re Re Re Re Re Re Re Re Re Re Re Re Re Re Re Re Re Re Re Re Re Re Re Re Re Re Re Re Re Re Re Re Re Re Re Re Re Re Re Re Re Re Re Re Re Re Re Re Re Re Re Re Re Re Re Re Re Re Re Re Re Re Re Re Re Re Re Re Re Re Re Re Re Re Re Re Re Re Re Ag Ag Ag Sn Ag Ag Ag Sn Ag Ag Ag Sn Ag Ag Ag Sn Ag Ag Ag Sn Ag Ag Ag Sn Ag Ag Ag Sn Ag Ag Ag Sn Ag Ag Ag Sn Ag Ag Ag Sn Ag Ag Ag Sn Ag Ag Ag Sn Ag Ag Ag Sn Ag Ag Ag Sn Ag Ag Ag Sn", "substrate_atoms": 84, "positions_from_the_learned_potential_A": [[-13.75, 5.06, 6.7], [-13.75, 7.77, 6.98], [-15.13, 6.2, 8.68], [-15.13, 8.92, 8.99], [-13.75, 7.31, 10.8], [-15.13, 4.98, 11.15], [-15.13, 8.45, 12.88], [-13.76, 6.12, 13.24], [-15.13, 4.51, 14.98], [-15.13, 7.21, 15.38], [-13.72, 5.68, 17.0], [-13.71, 8.42, 17.33], [-11.0, 5.06, 6.7], [-11.0, 7.77, 6.98], [-12.38, 6.2, 8.68], [-12.38, 8.92, 8.99], [-11.0, 7.31, 10.8], [-12.38, 4.98, 11.15], [-12.38, 8.46, 12.87], [-11.0, 6.11, 13.24], [-12.37, 4.51, 15.02], [-12.37, 7.24, 15.31], [-11.02, 5.67, 17.09], [-11.06, 8.35, 17.38], [-8.25, 5.06, 6.7], [-9.62, 2.72, 6.98], [-9.63, 6.2, 8.68], [-11.0, 3.88, 8.99], [-8.25, 7.31, 10.8], [-9.63, 4.98, 11.15], [-11.0, 3.4, 12.88], [-8.25, 6.11, 13.25], [-9.64, 4.5, 15.04], [-9.63, 7.22, 15.35], [-8.28, 5.63, 17.05], [-9.63, 3.32, 17.41], [-5.5, 5.06, 6.7], [-6.87, 2.72, 6.98], [-6.88, 6.2, 8.68], [-8.25, 3.88, 8.99], [-6.88, 2.27, 10.8], [-6.88, 4.98, 11.15], [-8.26, 3.4, 12.89], [-5.51, 6.12, 13.25], [-6.88, 4.52, 15.01], [-6.88, 7.23, 15.39], [-5.49, 5.61, 17.07], [-6.92, 3.41, 17.39], [-2.75, 5.06, 6.7], [-4.12, 2.72, 6.98], [-4.13, 6.2, 8.68], [-5.5, 3.88, 8.99], [-4.13, 2.27, 10.8], [-4.13, 4.98, 11.15], [-5.5, 3.4, 12.89], [-2.75, 6.12, 13.25], [-4.12, 4.53, 15.01], [-5.51, 2.18, 15.38], [-2.76, 5.65, 17.07], [-4.12, 3.38, 17.36], [-16.5, 5.06, 6.7], [-16.5, 7.77, 6.98], [0.0, 1.16, 8.68], [0.0, 3.88, 8.99], [-16.51, 7.31, 10.8], [-16.51, 10.02, 11.15], [-0.0, 3.4, 12.9], [-16.51, 6.13, 13.24], [-16.5, 9.58, 15.01], [0.01, 2.17, 15.39], [-16.46, 5.59, 17.09], [-16.54, 8.43, 17.35], [0.0, 5.06, 6.7], [-1.37, 2.72, 6.98], [-2.75, 1.16, 8.68], [-2.75, 3.88, 8.99], [-1.37, 2.27, 10.8], [-1.38, 4.98, 11.15], [-2.75, 3.41, 12.89], [-1.38, 1.07, 13.25], [-1.37, 4.51, 15.03], [-2.75, 2.18, 15.37], [-1.37, 0.59, 17.08], [-1.38, 3.36, 17.4], [-14.37, 5.31, 28.86], [-15.22, 8.32, 28.88], [-12.15, 7.46, 28.87], [-11.39, 4.48, 29.14], [-10.94, 6.2, 26.57], [-16.14, 4.99, 26.59], [-13.04, 4.12, 26.59], [-13.9, 7.11, 26.59], [-14.38, 5.34, 24.24], [-15.16, 8.33, 24.24], [-12.18, 7.5, 24.24], [-11.38, 4.52, 24.24], [-10.94, 6.25, 21.9], [-16.17, 4.97, 21.93], [-13.23, 4.02, 21.77], [-13.93, 6.99, 21.94], [-14.77, 5.33, 19.53], [-15.14, 8.22, 19.74], [-12.51, 7.06, 19.45], [-11.37, 4.46, 19.63], [-2.45, 1.94, 28.86], [-3.3, 4.96, 28.88], [-0.23, 4.09, 28.87], [-17.35, 6.16, 29.14], [-16.9, 7.89, 26.57], [-4.22, 1.63, 26.59], [-1.12, 0.76, 26.59], [-1.98, 3.74, 26.59], [-2.45, 1.98, 24.24], [-3.24, 4.97, 24.24], [-0.26, 4.13, 24.24], [-17.35, 6.2, 24.24], [-16.9, 7.95, 21.93], [-4.18, 1.59, 21.85], [-1.17, 0.86, 21.92], [-1.95, 3.71, 21.99], [-2.68, 1.79, 19.38], [-3.04, 4.54, 19.66], [-0.09, 4.33, 19.71], [0.22, 1.57, 19.35], [-8.41, 3.62, 28.86], [-9.26, 6.64, 28.88], [-6.19, 5.78, 28.87], [-5.43, 2.8, 29.14], [-4.98, 4.52, 26.57], [-10.18, 3.31, 26.59], [-7.08, 2.44, 26.59], [-7.94, 5.43, 26.59], [-8.42, 3.66, 24.24], [-9.2, 6.65, 24.24], [-6.22, 5.81, 24.24], [-5.42, 2.83, 24.24], [-4.98, 4.58, 21.82], [-10.12, 3.25, 21.87], [-7.07, 2.49, 21.83], [-7.86, 5.53, 21.99], [-8.36, 4.15, 19.73], [-9.63, 6.74, 19.38], [-6.85, 6.44, 19.4], [-5.53, 2.06, 19.35]], "relaxed_positions_A": [[-13.75, 5.06, 6.7], [-13.75, 7.77, 6.98], [-15.13, 6.2, 8.68], [-15.13, 8.92, 8.99], [-13.75, 7.31, 10.8], [-15.13, 4.98, 11.15], [-15.14, 8.46, 12.9], [-13.75, 6.13, 13.22], [-15.13, 4.48, 14.98], [-15.13, 7.2, 15.38], [-13.75, 5.73, 16.97], [-13.69, 8.44, 17.36], [-11.0, 5.06, 6.7], [-11.0, 7.77, 6.98], [-12.38, 6.2, 8.68], [-12.38, 8.92, 8.99], [-11.0, 7.31, 10.8], [-12.38, 4.98, 11.15], [-12.37, 8.47, 12.88], [-10.99, 6.12, 13.24], [-12.38, 4.52, 15.03], [-12.35, 7.24, 15.3], [-11.01, 5.75, 17.09], [-11.06, 8.42, 17.41], [-8.25, 5.06, 6.7], [-9.62, 2.72, 6.98], [-9.63, 6.2, 8.68], [-11.0, 3.88, 8.99], [-8.25, 7.31, 10.8], [-9.63, 4.98, 11.15], [-11.0, 3.42, 12.91], [-8.24, 6.13, 13.24], [-9.64, 4.51, 15.06], [-9.62, 7.26, 15.33], [-8.27, 5.68, 17.04], [-9.6, 3.33, 17.45], [-5.5, 5.06, 6.7], [-6.87, 2.72, 6.98], [-6.88, 6.2, 8.68], [-8.25, 3.88, 8.99], [-6.88, 2.27, 10.8], [-6.88, 4.98, 11.15], [-8.26, 3.41, 12.91], [-5.5, 6.13, 13.24], [-6.88, 4.51, 15.02], [-6.87, 7.22, 15.39], [-5.5, 5.63, 17.05], [-6.95, 3.42, 17.43], [-2.75, 5.06, 6.7], [-4.12, 2.72, 6.98], [-4.13, 6.2, 8.68], [-5.5, 3.88, 8.99], [-4.13, 2.27, 10.8], [-4.13, 4.98, 11.15], [-5.51, 3.4, 12.91], [-2.75, 6.13, 13.24], [-4.12, 4.5, 15.02], [-5.51, 2.18, 15.36], [-2.77, 5.71, 17.05], [-4.08, 3.39, 17.39], [-16.5, 5.06, 6.7], [-16.5, 7.77, 6.98], [0.0, 1.16, 8.68], [0.0, 3.88, 8.99], [-16.51, 7.31, 10.8], [-16.51, 10.02, 11.15], [-0.0, 3.41, 12.93], [-16.5, 6.14, 13.23], [-16.5, 9.57, 15.06], [-0.0, 2.18, 15.37], [-16.44, 5.6, 17.1], [-16.54, 8.4, 17.37], [0.0, 5.06, 6.7], [-1.37, 2.72, 6.98], [-2.75, 1.16, 8.68], [-2.75, 3.88, 8.99], [-1.37, 2.27, 10.8], [-1.38, 4.98, 11.15], [-2.75, 3.41, 12.91], [-1.37, 1.09, 13.23], [-1.37, 4.51, 15.05], [-2.74, 2.19, 15.36], [-1.37, 0.61, 17.08], [-1.39, 3.44, 17.43], [-14.37, 5.28, 28.93], [-15.21, 8.3, 28.94], [-12.14, 7.43, 28.94], [-11.38, 4.45, 29.21], [-10.93, 6.18, 26.64], [-16.13, 4.96, 26.66], [-13.03, 4.09, 26.66], [-13.89, 7.08, 26.66], [-14.37, 5.31, 24.31], [-15.15, 8.3, 24.31], [-12.17, 7.47, 24.31], [-11.38, 4.49, 24.31], [-10.92, 6.23, 21.97], [-16.2, 4.92, 21.93], [-13.17, 3.98, 21.88], [-13.93, 6.95, 22.01], [-14.59, 5.12, 19.59], [-15.14, 8.02, 19.73], [-12.45, 7.11, 19.51], [-11.32, 4.5, 19.68], [-2.44, 1.91, 28.93], [-3.29, 4.93, 28.94], [-0.22, 4.06, 28.94], [-17.34, 6.14, 29.21], [-16.89, 7.86, 26.64], [-4.21, 1.6, 26.66], [-1.11, 0.73, 26.66], [-1.97, 3.71, 26.66], [-2.45, 1.95, 24.31], [-3.23, 4.94, 24.31], [-0.25, 4.1, 24.31], [-17.34, 6.17, 24.31], [-16.88, 7.89, 21.98], [-4.19, 1.6, 21.91], [-1.2, 0.82, 22.0], [-1.94, 3.69, 22.04], [-2.66, 1.8, 19.43], [-3.01, 4.58, 19.69], [-0.02, 4.34, 19.75], [0.2, 1.58, 19.35], [-8.41, 3.6, 28.93], [-9.25, 6.61, 28.94], [-6.18, 5.75, 28.94], [-5.42, 2.77, 29.21], [-4.97, 4.49, 26.64], [-10.17, 3.28, 26.66], [-7.07, 2.41, 26.66], [-7.93, 5.4, 26.66], [-8.41, 3.63, 24.31], [-9.19, 6.62, 24.31], [-6.21, 5.78, 24.31], [-5.42, 2.81, 24.31], [-4.96, 4.62, 21.9], [-10.11, 3.24, 21.93], [-7.04, 2.52, 21.89], [-7.84, 5.54, 22.05], [-8.33, 4.16, 19.79], [-9.6, 6.76, 19.42], [-6.82, 6.46, 19.41], [-5.52, 2.07, 19.38]], "largest_force_eV_per_A": 0.015}, "run_times": ["structure search with the learned potential PET-MAD and D3 (144 atoms): 190 s on 16 vCPUs (AMD EPYC).", "r²SCAN+rVV10 relaxation of a slab in our DFT code, 3 runs (60 to 144 atoms): 117 to 1,475 s each on 16 vCPUs (AMD EPYC, Intel Xeon).", "r²SCAN+rVV10 single point of a slab in our DFT code, 3 runs (60 to 144 atoms): 94 to 651 s each on 16 vCPUs (AMD EPYC)."]}